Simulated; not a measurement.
{"formula": "LaNiScS3", "space_group": "P2_1/m", "property": "orbital make-up of the electronic states", "method": {"name": "r²SCAN, with Löwdin's projections of the states", "program": "our DFT code", "known_error": "In our tests on 61 crystals, our DFT code and VASP agreed within 0.05 eV on a centre and 1 point on a share nine times in ten, but another choice of orbitals often changes a share by 10 to 60% of itself, and typically moves a centre by 0.1 eV, or by 0.3 for an early metal's d and 0.7 for a metal's p."}, "notes": ["Our DFT code projects the states on free atoms' orbitals, made orthogonal by Löwdin's method, and our own script averages over energy, so counts and shares are approximate.", "A shell's centre is the mean energy of the middle 80% of its filled states, over all its element's atoms, and its marks are the means around their 10% and 90% points. Its count includes its share of the bonds, so a formally empty shell has one too.", "Energies are from the Fermi level, and states are counted down to −12 eV, or −17 for La 5d, Sc 3d and S 3p. A shell may have gaps between its marks, so its centre is a mean and needn't be a level. Weight in a distant band can pull a mark far out, and the centre too.", "Densities of states are of both spins, and are converged to about 5%, except beside narrow peaks and in dips. Those at the Fermi level are averaged over about 0.1 eV, so beside a steep edge they take in its tail.", "The rest of the states lies in shells that aren't named, such as most elements' outer s, or in no orbital, as between the atoms. Most metals' empty p shells aren't projected on, so their neighbours' counts and shares take in part of that weight.", "The d shells of La and Sc are wide enough to take in part of the neighbours' states, so their weight in the filled states and at the Fermi level can be too high.", "The f shell of La is empty in the free atom, so its count is mixed in from other states, and its weight in the filled states and at the Fermi level depends much on the projection."], "caution": "The crystal's structure or ground state is in some doubt; see the notes after the results.", "values": {"filled_shells": {"La 5d": {"electrons_per_atom": 1.9, "centre_eV": null, "lower_mark_eV": null, "upper_mark_eV": -1.0}, "La 4f": {"electrons_per_atom": 0.2, "centre_eV": -2.7, "lower_mark_eV": -5.2, "upper_mark_eV": -0.5}, "Ni 3d": {"electrons_per_atom": 8.9, "centre_eV": -1.71, "lower_mark_eV": -4.3, "upper_mark_eV": -0.6}, "Sc 3d": {"electrons_per_atom": 1.8, "centre_eV": null, "lower_mark_eV": null, "upper_mark_eV": -0.8}, "S 3p": {"electrons_per_atom": 4.7, "centre_eV": -4.59, "lower_mark_eV": -6.1, "upper_mark_eV": -2.7}}, "states_at_the_fermi_level_per_eV_per_atom": 0.18, "mean_states_per_eV_per_atom_in_ranges_from_the_fermi_level": {"−1.5 to 0 eV": 0.67, "−0.3 to 0 eV": 0.22, "0 to 0.3 eV": 0.2, "0 to 1.5 eV": 0.42}, "shares_at_the_fermi_level_percent": {"Ni 3d": 41, "Sc 3d": 19, "La 5d": 17, "S 3p": 15, "La 4f": 4, "the rest": 4}, "states_at_the_fermi_level_per_eV_per_atom_of_its_element": {"La 5d": 0.18, "La 4f": 0.042, "Ni 3d": 0.44, "Sc 3d": 0.2, "S 3p": 0.052}}, "structure": {"cell": {"a": 7.797, "b": 3.782, "c": 8.304, "beta": 104.5}, "sites": [["La", "2e", 0.1908, 0.25, 0.2475], ["Ni", "2e", 0.0932, 0.25, 0.5912], ["Sc", "2e", 0.677, 0.25, 0.1691], ["S", "2e", 0.1052, 0.25, 0.8648], ["S", "2e", 0.5601, 0.25, 0.84], ["S", "2e", 0.7812, 0.25, 0.4793]], "relaxed_in": "r²SCAN", "starting_structure": "a calculated one from the Alexandria database"}, "ground_state": {"method": "r²SCAN", "program": "our DFT code", "energy_above_hull_meV_per_atom": 83, "magnetic_order": "antiferromagnetic", "kind_of_order_is_decided_in_this_method": false}, "notes_on_the_results": {"notes": ["Part of La 5d lies far down, among the s bands, which pull its lower mark down to −12.3 eV, and can pull its centre too, which comes out at −4.70 eV, so neither is given as a value.", "Part of Sc 3d lies far down, among the s bands, which pull its lower mark down to −9.7 eV, and can pull its centre too, which comes out at −3.80 eV, so neither is given as a value.", "Within 1.5 eV of the Fermi level the density of states, per eV and atom and averaged over about 0.1 eV, is highest (1.49) at −1.45 eV. It stays above half of that from −1.88 to −1.23 eV, which reaches beyond those 1.5 eV. Within 1.5 eV of the Fermi level it is lowest (0.16) at +0.65 eV.", "The remaining notes are on the crystal's structure and ground state.", "The magnetic order is undecided, since the lowest states are too close to rank with confidence. DFT often gives a metal weak moments that the real one lacks, so this one's may not be real."]}, "run_times": {"this_property": ["Our DFT code, r²SCAN single point with density of states (24 atoms, 135 k-points, 612-point k-mesh for the density of states, spin-polarised): 3.9 min on 16 vCPUs (AMD EPYC)."]}}